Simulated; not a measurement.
{"material": "amorphous SiO₂/largely crystalline HfO₂ with an oxide layer of 75% Sn and 25% La", "family": "dipole layers between amorphous silica and largely crystalline hafnia", "design": {"dopant": "Sn", "codopant": "La", "share": 25}, "added_cations_1e14_per_cm2": {"La": 1.81, "Sn": 5.44}, "method": "Learned potentials made this structure. NEP89 quenched the two films, and PET-MAD relaxed them, and then, with every mass set to 25 u, melted the middle of the stack at 5000 K, held it at 3200 K for 4.5 ps, cooled it to 1400 K in 9 ps and then to 100 K, and relaxed it. r²SCAN at 500 eV (PAW, Γ point, dipole correction) then relaxed it for up to 12 steps, towards 0.12 eV/Å. Atoms tagged 0 stayed where the potentials put them, and those tagged 2 moved as one body. The undoped stacks' and crystalline oxides' values were calculated beforehand in the DFT code, with the same PAW files. A threshold shift is the vacuum step of a blank, which is the same stack with a layer of HfO₂, less this stack's.", "check_against_measurements": "This method missed its check: for six elements, differences between mean shifts were 0.32 V off, where 0.25 was allowed and predicting no change gives 0.44. That supports a large change's direction, and not its size. The other quantities are unchecked. No measured shift was compared for Sn.", "limits": "There is no silicon channel, gate metal or fixed charge, and the layer was put at the interface by hand. The potentials have no explicit long-range electrostatics. PET-MAD's energies favour large dipoles more than r²SCAN's do, so it probably exaggerates differences between layers. The slab's free faces can set its gap. The melt's height is fixed by an assumed volume for each oxide, which the added thickness mostly repeats.", "note": "This is one small glass. Its step scatters from glass to glass by 0.6 to 1.2 V, depending on the layer, so only the mean of many is a prediction. A state's shares are as the DFT code divides it among the atoms, and another division would give other shares.", "zero_of_the_shifts": "The blank only adds HfO₂ to HfO₂, which should shift nothing, yet its vacuum step lies 0.26 ± 0.05 V from that of the stack with no layer, for an unknown cause. So the zero of these shifts is unsure by about that much, and those from the blank were mostly more negative than the measured ones. This layer's mean shift is negative from the blank and positive from the stack with no layer, so the calculation doesn't show which way it moves a threshold.", "threshold_shift_of_all_cells_V": {"mean": -0.218, "standard_error": 0.074, "cells": 124, "mean_from_the_stack_with_no_layer": 0.048}, "r2SCAN": {"vacuum_step_hafnia_less_silica_eV": -1.809, "slab_gap_eV": 2.707, "highest_filled_state_shares": {"O": 0.95, "Si": 0.03, "Hf": 0.0, "Sn": 0.01, "La": 0.01}, "lowest_empty_state_shares": {"O": 0.61, "Si": 0.01, "Hf": 0.02, "Sn": 0.34, "La": 0.02}, "threshold_shift_V": 0.186, "largest_force_left_eV_per_angstrom": 0.083, "dopants": {"La": {"effective_coordination_number": 4.81, "oxygen_bond_angstrom": 2.407, "share_of_its_oxygens_on_Si": 0.5, "share_of_its_oxygens_on_Hf": 0.25}, "Sn": {"effective_coordination_number": 4.44, "oxygen_bond_angstrom": 2.007, "share_of_its_oxygens_on_Si": 0.3, "share_of_its_oxygens_on_Hf": 0.45}}, "Si_O_Si_bridges": 43, "oxygens_on_one_Si": 10, "O_O_bonds": 0}, "structure_from_the_learned_potentials": {"cell_angstrom": [10.5, 10.5, 29.0], "elements": "O Si O Si O O O Si Si Si Si O O O O O O O Si O O O O O O O O Si Si O O O Si Si Si Si O O O O O Si O Si Si O O Si O O O Si Si Si O O Si O O O O O O O O O O Si Si O O Si O O O O Hf O Hf O Hf O O O O O O O Hf O O O O Hf O Hf Hf Hf Hf Hf O O O O O O O O Hf Hf O O O O O O O O Hf Hf O O Hf O Hf O O Hf O Hf O Hf O O Hf O Hf O Hf Hf O Hf O O Sn Sn Sn O O O O O O Sn O La O O O Sn O O Sn O O La O", "tags": "11100011011101111000110011011101001011001111000111100000000100000100000112211211111112122112122122112222121111211122211212222222211211212212112211111111111111111111111", "positions_angstrom": [[9.524, 4.989, 12.496], [6.107, 6.149, 12.21], [6.404, 2.634, 9.615], [8.991, 2.382, 6.199], [5.299, 9.043, 7.098], [9.316, 6.219, 5.113], [0.941, 9.728, 16.516], [9.238, 1.905, 11.062], [4.609, 7.704, 7.681], [1.657, 2.956, 10.691], [6.932, 3.863, 10.567], [2.29, 7.526, 10.679], [9.418, 9.768, 7.461], [0.116, 2.526, 10.526], [7.169, 5.091, 9.511], [7.618, 6.61, 11.683], [4.747, 6.838, 11.621], [3.86, 3.095, 7.987], [1.38, 1.75, 6.558], [6.755, 5.609, 5.106], [3.9, 5.497, 9.534], [4.55, 7.905, 9.272], [10.026, 8.776, 5.112], [5.055, 3.831, 5.847], [1.381, 6.171, 16.497], [8.55, 1.054, 9.861], [8.08, 2.36, 7.553], [3.783, 6.936, 10.321], [9.233, 6.207, 11.423], [9.963, 7.448, 12.09], [10.437, 7.407, 7.311], [8.19, 3.131, 11.322], [5.292, 5.45, 5.779], [2.692, 6.386, 6.13], [2.556, 0.708, 9.213], [8.342, 5.941, 8.739], [8.082, 2.784, 20.101], [9.533, 5.773, 9.875], [0.071, 2.704, 6.472], [8.96, 0.892, 5.495], [2.678, 1.7, 10.495], [0.193, 0.012, 13.123], [1.926, 4.012, 9.506], [1.177, 8.774, 10.622], [9.948, 10.167, 5.963], [8.339, 5.241, 7.298], [8.464, 3.611, 5.28], [7.418, 1.597, 8.829], [9.596, 0.98, 12.342], [0.945, 9.555, 12.028], [6.044, 4.553, 11.766], [4.161, 2.634, 6.464], [5.199, 0.071, 7.613], [8.218, 5.172, 5.679], [0.951, 0.298, 5.96], [2.693, 2.35, 5.793], [10.4, 7.28, 5.68], [2.547, 5.174, 7.223], [3.906, 0.121, 8.592], [10.338, 8.484, 9.73], [8.208, 7.57, 8.58], [5.4, 6.366, 7.146], [3.919, 6.022, 5.096], [6.625, 0.3, 8.321], [1.715, 1.569, 8.122], [1.822, 9.877, 9.644], [4.995, 1.237, 6.487], [9.597, 8.398, 8.311], [3.162, 4.442, 8.551], [3.12, 7.67, 7.024], [1.366, 6.71, 5.278], [10.47, 5.257, 16.238], [3.696, 8.154, 15.15], [1.801, 9.738, 23.9], [1.802, 6.24, 23.904], [2.679, 2.593, 16.534], [3.862, 4.453, 19.812], [1.799, 2.738, 23.9], [6.548, 9.87, 18.373], [0.056, 6.109, 20.231], [3.91, 0.858, 19.829], [2.844, 6.283, 20.111], [2.8, 2.597, 19.925], [5.336, 6.072, 20.139], [5.247, 1.029, 18.384], [4.206, 4.49, 21.89], [6.445, 6.703, 16.415], [9.456, 4.496, 21.889], [2.952, 7.989, 23.476], [2.822, 9.631, 20.089], [0.093, 9.845, 20.217], [9.459, 7.988, 21.891], [1.694, 6.247, 13.58], [2.948, 0.989, 23.473], [6.727, 0.991, 22.087], [1.418, 6.323, 18.659], [0.366, 9.738, 22.371], [5.617, 6.24, 22.375], [4.059, 7.981, 19.793], [9.206, 8.058, 19.84], [9.452, 0.995, 21.888], [1.481, 4.49, 22.086], [9.492, 9.742, 23.839], [9.49, 2.743, 23.84], [8.056, 6.485, 19.494], [9.494, 6.24, 23.846], [8.06, 9.684, 19.851], [2.65, 7.961, 18.221], [1.353, 9.59, 18.578], [9.169, 4.502, 19.658], [6.731, 4.492, 22.084], [6.762, 9.461, 14.246], [0.089, 2.848, 19.954], [4.722, 1.625, 14.748], [4.202, 0.99, 21.89], [7.053, 6.24, 23.903], [4.243, 9.741, 23.848], [5.502, 9.875, 16.464], [6.566, 2.715, 18.616], [8.198, 0.991, 23.472], [5.609, 8.008, 18.474], [4.243, 6.238, 23.844], [8.202, 7.989, 23.474], [1.486, 7.99, 22.084], [2.948, 4.488, 23.474], [7.05, 2.742, 23.901], [6.733, 7.989, 22.086], [5.613, 2.741, 22.374], [7.052, 9.739, 23.901], [9.177, 1.054, 19.724], [10.419, 0.999, 18.059], [5.614, 9.739, 22.375], [5.02, 4.381, 18.056], [0.4, 4.038, 15.229], [0.363, 2.74, 22.371], [4.123, 4.979, 15.141], [8.2, 4.491, 23.474], [1.477, 0.989, 22.084], [1.54, 2.574, 18.34], [0.365, 6.241, 22.374], [5.314, 2.834, 20.256], [6.417, 6.065, 18.278], [4.208, 7.996, 21.893], [4.24, 2.74, 23.843], [6.484, 0.802, 15.327], [4.471, 3.31, 16.078], [2.816, 6.406, 15.133], [2.302, 4.486, 18.446], [8.17, 9.23, 17.1], [9.84, 9.626, 14.243], [9.383, 6.19, 15.586], [7.654, 4.414, 18.257], [6.198, 6.692, 13.739], [9.563, 10.376, 16.244], [10.307, 4.76, 17.822], [2.819, 0.294, 15.537], [1.299, 0.807, 13.976], [5.356, 9.772, 20.251], [0.063, 7.936, 18.415], [0.718, 4.569, 13.345], [2.522, 0.746, 18.206], [6.288, 2.63, 16.498], [5.699, 8.11, 15.283], [1.883, 3.555, 12.182], [7.748, 1.114, 18.266], [8.639, 7.619, 13.983], [8.403, 1.247, 15.417]]}, "structure_after_r2SCAN": {"cell_angstrom": [10.5, 10.5, 29.0], "elements": "O Si O Si O O O Si Si Si Si O O O O O O O Si O O O O O O O O Si Si O O O Si Si Si Si O O O O O Si O Si Si O O Si O O O Si Si Si O O Si O O O O O O O O O O Si Si O O Si O O O O Hf O Hf O Hf O O O O O O O Hf O O O O Hf O Hf Hf Hf Hf Hf O O O O O O O O Hf Hf O O O O O O O O Hf Hf O O Hf O Hf O O Hf O Hf O Hf O O Hf O Hf O Hf Hf O Hf O O Sn Sn Sn O O O O O O Sn O La O O O Sn O O Sn O O La O", "tags": "11100011011101111000110011011101001011001111000111100000000100000100000112211211111112122112122122112222121111211122211212222222211211212212112211111111111111111111111", "positions_angstrom": [[9.67, 4.911, 12.403], [6.218, 6.158, 12.161], [6.423, 2.618, 9.63], [8.991, 2.382, 6.199], [5.299, 9.043, 7.098], [9.316, 6.219, 5.113], [1.298, 9.746, 16.32], [9.269, 1.878, 11.041], [4.609, 7.704, 7.681], [1.699, 2.905, 10.668], [6.969, 3.837, 10.577], [2.336, 7.49, 10.648], [9.418, 9.768, 7.461], [0.142, 2.527, 10.537], [7.196, 5.076, 9.53], [7.753, 6.572, 11.654], [4.844, 6.827, 11.579], [3.86, 3.095, 7.987], [1.38, 1.75, 6.558], [6.755, 5.609, 5.106], [3.935, 5.475, 9.528], [4.576, 7.898, 9.269], [10.026, 8.776, 5.112], [5.055, 3.831, 5.847], [1.724, 6.136, 16.311], [8.58, 1.048, 9.83], [8.08, 2.36, 7.553], [3.834, 6.911, 10.31], [9.354, 6.159, 11.372], [10.144, 7.365, 12.045], [10.437, 7.407, 7.311], [8.212, 3.089, 11.341], [5.292, 5.45, 5.779], [2.692, 6.386, 6.13], [2.534, 0.658, 9.182], [8.342, 5.941, 8.739], [8.475, 2.771, 19.882], [9.583, 5.748, 9.811], [0.071, 2.704, 6.472], [8.96, 0.892, 5.495], [2.668, 1.616, 10.483], [0.285, -0.002, 13.029], [1.942, 3.992, 9.51], [1.207, 8.717, 10.569], [9.948, 10.167, 5.963], [8.339, 5.241, 7.298], [8.464, 3.611, 5.28], [7.429, 1.59, 8.823], [9.626, 0.905, 12.284], [1.052, 9.552, 11.95], [6.116, 4.549, 11.789], [4.161, 2.634, 6.464], [5.199, 0.071, 7.613], [8.218, 5.172, 5.679], [0.951, 0.298, 5.96], [2.693, 2.35, 5.793], [10.4, 7.28, 5.68], [2.547, 5.174, 7.223], [3.906, 0.121, 8.592], [10.326, 8.455, 9.735], [8.208, 7.57, 8.58], [5.4, 6.366, 7.146], [3.919, 6.022, 5.096], [6.625, 0.3, 8.321], [1.715, 1.569, 8.122], [1.808, 9.799, 9.532], [4.995, 1.237, 6.487], [9.597, 8.398, 8.311], [3.162, 4.442, 8.551], [3.12, 7.67, 7.024], [1.366, 6.71, 5.278], [10.817, 5.212, 16.104], [3.948, 8.167, 15.007], [2.194, 9.729, 23.682], [2.195, 6.232, 23.687], [3.042, 2.595, 16.333], [4.268, 4.447, 19.6], [2.192, 2.729, 23.683], [6.912, 9.866, 18.186], [0.44, 6.109, 20.027], [4.275, 0.841, 19.621], [3.234, 6.267, 19.92], [3.204, 2.6, 19.726], [5.74, 6.071, 19.914], [5.627, 1.039, 18.207], [4.599, 4.482, 21.673], [6.882, 6.77, 16.202], [9.849, 4.487, 21.672], [3.345, 7.98, 23.258], [3.213, 9.601, 19.875], [0.492, 9.841, 19.982], [9.852, 7.979, 21.674], [1.972, 6.21, 13.388], [3.342, 0.98, 23.256], [7.12, 0.982, 21.87], [1.812, 6.297, 18.472], [0.759, 9.73, 22.153], [6.01, 6.231, 22.158], [4.449, 7.955, 19.58], [9.603, 8.041, 19.623], [9.846, 0.986, 21.67], [1.874, 4.482, 21.868], [9.885, 9.734, 23.621], [9.883, 2.734, 23.623], [8.444, 6.476, 19.281], [9.887, 6.231, 23.629], [8.448, 9.66, 19.641], [3.041, 7.924, 18.011], [1.759, 9.549, 18.354], [9.539, 4.495, 19.462], [7.124, 4.483, 21.867], [7.011, 9.471, 14.078], [0.488, 2.822, 19.785], [5.052, 1.648, 14.528], [4.595, 0.981, 21.673], [7.446, 6.231, 23.686], [4.636, 9.732, 23.631], [5.812, 9.913, 16.311], [6.958, 2.708, 18.395], [8.591, 0.982, 23.255], [5.974, 7.994, 18.244], [4.636, 6.229, 23.626], [8.595, 7.98, 23.257], [1.879, 7.981, 21.867], [3.342, 4.479, 23.257], [7.443, 2.733, 23.684], [7.126, 7.98, 21.869], [6.006, 2.732, 22.157], [7.445, 9.73, 23.684], [9.558, 1.04, 19.515], [10.751, 1.052, 17.82], [6.007, 9.73, 22.158], [5.407, 4.394, 17.822], [0.704, 3.985, 15.1], [0.756, 2.732, 22.154], [4.46, 4.994, 14.962], [8.593, 4.482, 23.256], [1.87, 0.981, 21.866], [1.914, 2.581, 18.167], [0.758, 6.232, 22.157], [5.726, 2.864, 20.041], [6.819, 6.061, 18.048], [4.601, 7.987, 21.676], [4.633, 2.731, 23.625], [6.808, 0.802, 15.113], [4.828, 3.313, 15.868], [3.124, 6.394, 14.912], [2.71, 4.478, 18.239], [8.518, 9.206, 16.905], [10.044, 9.554, 14.163], [9.692, 6.121, 15.489], [8.048, 4.407, 18.04], [6.324, 6.748, 13.661], [9.895, 10.4, 16.105], [10.704, 4.702, 17.677], [3.062, 0.376, 15.225], [1.379, 0.854, 13.842], [5.743, 9.751, 20.036], [0.454, 7.913, 18.196], [0.888, 4.59, 13.231], [2.869, 0.751, 18.028], [6.635, 2.62, 16.284], [5.942, 8.167, 15.176], [2.015, 3.471, 12.151], [8.119, 1.09, 18.068], [8.824, 7.558, 13.971], [8.724, 1.238, 15.245]]}, "run_times": ["melt and quench of 2 cells with the learned potential PET-MAD, 64 runs (167 atoms): 2,199 to 6,487 s each on 4 vCPUs (AMD EPYC, Intel Xeon).", "r²SCAN relaxation, 127 runs (167 atoms): 126 to 1,233 s each on 16 vCPUs (AMD EPYC, Intel Xeon).", "HSE06 single point, 4 runs (167 atoms): 661 to 1,401 s each on 16 vCPUs (AMD EPYC, Intel Xeon)."]}